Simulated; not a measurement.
{"formula": "Hf3Co8Zn", "space_group": "R3m", "property": "Bader charges", "method": {"name": "r²SCAN, with Bader's analysis of the density", "program": "our DFT code", "known_error": "In our tests on over 100 crystals, our DFT code's and VASP's mean charges of an element differed by 0.01 e in the median, and by about 0.3 e at most, in perchlorates, where our DFT code's match a calculation with all the electrons."}, "notes": ["Sites are numbered by element in the order of the structure's list, and are given only where an element's atoms differ by 0.05 e or more.", "A Bader charge is not an oxidation state: in a salt it's usually smaller, and in an alloy it also counts how the atoms share the space.", "Our own script averages the atoms' charges, and gives any maximum of the density on a bond between two like atoms of a non-metal or metalloid to those atoms.", "Electrons between the atoms, as in an electride, count as an atom's unless the density has a maximum there.", "The values leave out spin–orbit coupling.", "The remaining notes are on the crystal's structure and ground state.", "r²SCAN puts the magnetic metals Cr, Fe and Co too low in energy beside many of their compounds, so one that has been made can seem unstable, most of all where that element is among its competing phases.", "r²SCAN can give a metal moments that are too large, or that the real one lacks, and can choose the wrong order."], "structure": {"cell": {"a": 4.819, "c": 23.647}, "sites": [["Hf", "3a", 0, 0, 0], ["Hf", "3a", 0, 0, 0.128], ["Hf", "3a", 0, 0, 0.5112], ["Co", "3a", 0, 0, 0.3173], ["Co", "3a", 0, 0, 0.817], ["Co", "9b", 0.1663, 0.8337, 0.4], ["Co", "9b", 0.166, 0.834, 0.9005], ["Zn", "3a", 0, 0, 0.6328]], "relaxed_in": "r²SCAN", "starting_structure": "a calculated one from the Alexandria database"}, "values": {"mean_charges_e": {"Hf": 1.49, "Co": -0.56, "Zn": 0.03}, "charges_of_unlike_sites_e": {"Hf1": 1.55, "Hf2": 1.46, "Hf3": 1.47, "Co1": -0.46, "Co2": -0.66, "Co3": -0.59, "Co4": -0.54}, "mean_basin_volumes_Å3": {"Hf": 13.3, "Co": 13.1, "Zn": 13.4}}, "ground_state": {"method": "r²SCAN", "program": "our DFT code", "energy_above_hull_meV_per_atom": 9, "magnetic_order": "ferromagnetic"}, "run_times": {"this_property": ["Our DFT code, r²SCAN single point with Bader charges (12 atoms, 784 k-points, spin-polarised): 1.7 min on 16 vCPUs (AMD EPYC)."]}}